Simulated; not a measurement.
{"formula": "MgHgSi2As4", "space_group": "I-4", "property": "Seebeck coefficient against doping and temperature", "of": {"carriers": "holes"}, "method": {"name": "Boltzmann equation at a constant relaxation time, on r²SCAN's bands with spin–orbit coupling", "program": "The DFT code and BoltzTraP2 26.3.1"}, "notes": ["BoltzTraP2 interpolated the bands from 312 k-points that symmetry leaves distinct, and misses further points near the edges by about 1 meV.", "Each mass is that of one parabolic band with as many holes and the same conductivity or Seebeck coefficient.", "The values without an axis are for grains of all orientations side by side.", "While one sign of carrier conducts, the coefficient depends on how the relaxation time changes with energy, and not on its length. The second set of values has scattering in proportion to the density of states, which in doped crystals missed measurements by more, nearly always falling short, and sometimes had the wrong sign.", "Doping only moves the Fermi level in the static crystal's bands, which is crude at 10²¹ per cm³. Phonon drag and polarons are left out, and whether the crystal can be so doped or so heated isn't calculated."], "caution": "Some of these results are doubtful; see the notes after them.", "structure": {"cell": {"a": 5.901, "c": 10.878}, "sites": [["Mg", "2a", 0, 0, 0], ["Hg", "2c", 0, 0.5, 0.25], ["Si", "2b", 0, 0, 0.5], ["Si", "2d", 0, 0.5, 0.75], ["As", "8g", 0.2115, 0.2543, 0.6225]], "relaxed_in": "r²SCAN", "starting_structure": "a calculated one from the Open Quantum Materials Database"}, "values": {"net_doping_per_cm3": [1e+18, 1e+19, 1e+20, 1e+21], "seebeck_coefficient_microvolt_per_K": {"300 K": [449, 272, 156, 80], "600 K": [645, 450, 272, 127], "900 K": [710, 528, 335, 159]}, "seebeck_coefficient_with_scattering_by_density_of_states_microvolt_per_K": {"300 K": [304, 129, 39, 11], "600 K": [469, 275, 114, 32], "900 K": [363, 373, 191, 62]}, "seebeck_coefficient_by_axis_microvolt_per_K": {"a": {"300 K": [472, 291, 159, 81], "600 K": [653, 457, 276, 128], "900 K": [710, 531, 337, 160]}, "c": {"300 K": [416, 244, 150, 77], "600 K": [631, 437, 265, 126], "900 K": [710, 522, 330, 157]}}, "conductivity_over_relaxation_time_1e18_per_ohm_m_s": {"300 K": [0.058, 0.54, 4.7, 36], "600 K": [0.042, 0.41, 3.9, 31], "900 K": [0.032, 0.32, 3.1, 26]}, "conductivity_over_relaxation_time_by_axis_1e18_per_ohm_m_s": {"a": {"300 K": [0.05, 0.49, 4.6, 36], "600 K": [0.041, 0.4, 3.9, 31], "900 K": [0.032, 0.32, 3.1, 26]}, "c": {"300 K": [0.073, 0.65, 4.7, 35], "600 K": [0.044, 0.43, 3.9, 30], "900 K": [0.032, 0.32, 3.1, 25]}}, "undoped_seebeck_coefficient_microvolt_per_K": {"600 K": -624, "900 K": -447}, "undoped_seebeck_coefficient_with_scattering_by_density_of_states_microvolt_per_K": {"600 K": -890, "900 K": -585}, "undoped_seebeck_coefficient_by_axis_microvolt_per_K": {"a": {"600 K": -689, "900 K": -490}, "c": {"600 K": -401, "900 K": -294}}, "undoped_conductivity_over_relaxation_time_1e18_per_ohm_m_s": {"600 K": 9.8e-05, "900 K": 0.0081}, "undoped_conductivity_over_relaxation_time_by_axis_1e18_per_ohm_m_s": {"a": {"600 K": 0.00011, "900 K": 0.0094}, "c": {"600 K": 6.7e-05, "900 K": 0.0054}}, "undoped_carriers_of_each_sign_per_cm3": {"600 K": 420000000000000.0, "900 K": 4.3e+16}, "fermi_level_below_the_valence_band_top_eV": {"300 K": [-0.05, 0.01, 0.1, 0.23], "600 K": [-0.21, -0.09, 0.04, 0.2], "900 K": [-0.41, -0.23, -0.05, 0.16]}, "conductivity_mass_in_electron_masses": {"300 K": [0.49, 0.52, 0.61, 0.79], "600 K": [0.68, 0.68, 0.72, 0.91], "900 K": [0.88, 0.88, 0.91, 1.1]}, "seebeck_mass_in_electron_masses": {"300 K": [0.71, 0.82, 1.4, 2.8], "600 K": [1.6, 1.7, 1.9, 2.4], "900 K": [2.0, 2.0, 2.1, 2.2]}, "highest_power_factor_over_relaxation_time_1e10_W_per_m_K2_s": {"300 K": 23, "600 K": 51, "900 K": 66}, "doping_at_that_power_factor_per_cm3": {"300 K": 9e+20, "600 K": 8e+20, "900 K": 9e+20}, "seebeck_coefficient_at_that_power_factor_microvolt_per_K": {"300 K": 85, "600 K": 144, "900 K": 170}, "with_a_coefficient_of_at_least_100_microvolt_per_K": {"highest_power_factor_over_relaxation_time_1e10_W_per_m_K2_s": {"300 K": 21}, "doping_at_that_power_factor_per_cm3": {"300 K": 5e+20}, "seebeck_coefficient_at_that_power_factor_microvolt_per_K": {"300 K": 101}}, "gap_of_these_bands_eV": 1.08}, "ground_state": {"method": "r²SCAN", "program": "dft", "energy_above_hull_meV_per_atom": 17, "magnetic_order": "none"}, "notes_on_the_results": {"notes": ["The undoped crystal's own electrons and holes change the coefficient by 10 μV/K or more up to 10¹⁸ per cm³ at 900 K, and the second set's often at heavier doping and lower temperature too. Those values hang on the gap, and on giving electrons and holes the same relaxation time. r²SCAN usually makes a gap too narrow. HSE06 gives these bands a gap of 1.46 eV.", "The bands have a gap of 1.08 eV, against a gap of 1.14 eV without spin–orbit coupling.", "Within 0.3 eV of their top, the valence bands have maxima at Γ (one valley), at Γ (one valley, 0.12 eV lower), at a point near k = (0.06, 0.61, 0) (4 valleys, in one spin–orbit branch, 0.20 eV lower) and at a point near k = (0.07, 0.58, 0.01) (4 valleys, in one spin–orbit branch, 0.23 eV lower). Here k is in the reciprocal axes of the conventional cell. Valleys with a barrier of under 15 meV between them count as one. Where the coupling parts the spins, a valley that is named for a point may lie beside it.", "The undoped values hang on the gap, and the coefficient above all on the assumption that electrons and holes have the same relaxation time. At 600 and 900 K they hold only for a perfect crystal, since a real one's defects can outnumber so few carriers. At 600 K the coefficient can be tens of μV/K off, since the sums count no state over 18 kT from the Fermi level. At 300 K the gap is too wide for the sums to give them.", "The highest power factor is sought among the dopings of 10¹⁷ to 10²¹ per cm³ that give the coefficient the carriers' own sign, and leave the Fermi level within 0.5 eV of the gap. At 300 K its coefficient is under 100 μV/K in size, so the carriers' own conduction of heat would leave a poor thermoelectric.", "The remaining notes are on the crystal's structure and ground state.", "Without spin–orbit coupling, a narrow gap in r²SCAN of a compound of Sb, Te, Hg or Tl can be too wide as well as too narrow."], "on_the_method": {"known_error": "In our only tests with gaps over 1 eV in r²SCAN, on three oxides and TiCoSb, whose gaps reach 2.2 eV, it fell short of all 14 measured coefficients, typically by a third."}}, "run_times": {"this_property": ["r²SCAN+SOC single point with band energies, 4 runs (8 atoms, 4×4×4 k-mesh): from 17 s (bands at 24 k-points) to 51 s (bands at 131 k-points) on 16 vCPUs (AMD EPYC), summing to 2.2 min.", "BoltzTraP2, band interpolation and Boltzmann transport (8 atoms, 16 bands, 312 irreducible k-points): 14 s on 4 vCPUs (Intel Xeon).", "BoltzTraP2, band interpolation and search for valleys (8 atoms, 16 bands, 312 irreducible k-points): 13 s on 4 vCPUs (Intel Xeon).", "Together these used 36 vCPU-minutes."]}}